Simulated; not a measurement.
{"formula": "LiTaO3", "space_group": "R3c", "property": "band gap's change with temperature", "method": {"name": "the non-adiabatic theory of Allen, Heine and Cardona, with r²SCAN's electrons and harmonic phonons from displaced atoms in a supercell, and a learned potential's thermal expansion", "program": "VASP 6.6.1, with our DFT code for the Born charges, the electronic permittivity and the expansion's effect on the gap; UPET 0.3.1 for the learned potentials; phonopy 4.13.0 to test the phonons; and our own scripts for the force constants, the longest polar waves, Fröhlich's estimate and the expansion", "known_error": "In our tests on tetrahedral group IV, III–V and II–VI semiconductors, 12 slopes near 300 K were typically 12% off measurement, mostly too gentle, and 15 zero-point shifts 40% off (most against the values in Miglio et al., arXiv:2011.12765), mostly too large in size, but other crystals may err far more: in LiH the method missed nearly all of the gap's measured fall from 0 to 300 K."}, "notes": ["Each shift, and each change of the cell, is from the static crystal, whose atoms are at rest. A band edge's shift is positive upward in energy. The edges' wave vectors are the ground state's, and a real or warm crystal may order its valleys otherwise. Excitons, spin–orbit coupling and the phonons' anharmonicity are left out.", "The thermal expansion is by the quasi-harmonic approximation to first order, in the learned potential PET-OMAD, on a structure that the potential relaxed and DFT didn't. Its strains are put on the cell that is given, and DFT gives their effect on the gap.", "Such potentials' expansions are typically 10 to 20% off measurement, and sometimes far more, and they often err on which axis expands more.", "The phonons were calculated in one supercell, of 80 atoms and with one wave vector for its electrons, and interpolated to a mesh of 14×14×14, with a correction for longer polar waves.", "A broadening of the levels by 20 meV leaves the polar phonons' part of the slope unsure by about 20%, and usually too steep.", "The interpolation has the atoms' dipoles but not their quadrupoles, which overstates the piezoelectric coupling to sound, and can steepen the gap's fall by a few hundredths of a meV/K.", "With Ta, spin–orbit coupling can change an edge and its shift.", "Fröhlich's binding, αħω, is what the field of the polar phonons alone would give a carrier at its band edge, and is only for comparison. Its mass is the square of the mean of √m over directions and over the edge's bands, a polar phonon's energy from the edge.", "A band edge's k is in the reciprocal vectors of the cell that is given.", "The gap at 300 K is the ground state's gap without spin–orbit coupling plus the shift, so it has that gap's error.", "The remaining notes are on the crystal's structure and ground state.", "In a wide-gap oxide of Ti, V, Nb, Ta, Mo or W, the gap in r²SCAN is typically 0 to 15% below the measured edge of absorption, by our tests.", "With spin–orbit coupling a gap in r²SCAN is usually too narrow, so it needn't be nearer the real one than the gap without."], "caution": "The crystal's structure or ground state is in some doubt; see the notes after the results.", "structure": {"cell": {"a": 5.137, "c": 13.801}, "sites": [["Li", "6a", 0, 0, 0], ["Ta", "6a", 0, 0, 0.2169], ["O", "18b", 0.0472, 0.3437, 0.2857]], "relaxed_in": "r²SCAN", "starting_structure": "a measured one from the Crystallography Open Database"}, "values": {"slope_at_300_K_meV_per_K": -0.91, "zero_point_shift_meV": -626, "shift_at_300_K_meV": -779, "change_from_0_to_300_K_meV": -153, "band_gap_at_300_K_in_r²SCAN_eV": 3.58, "by_vibrations_at_a_fixed_lattice": {"slope_at_300_K_meV_per_K": -0.8, "zero_point_shift_meV": -592, "shift_at_300_K_meV": -729}, "by_thermal_expansion": {"slope_at_300_K_meV_per_K": -0.11, "zero_point_shift_meV": -34, "shift_at_300_K_meV": -50}, "valence_edge_at_a_fixed_lattice": {"at": "a point near k = (0.01, 0.03, 0.47)", "slope_at_300_K_meV_per_K": 0.5, "zero_point_shift_meV": 330, "shift_at_300_K_meV": 417}, "conduction_edge_at_a_fixed_lattice": {"at": "Γ", "slope_at_300_K_meV_per_K": -0.31, "zero_point_shift_meV": -262, "shift_at_300_K_meV": -312}, "frohlich_coupling": {"hole": 4.3, "electron": 2.9}, "frohlich_binding_meV": {"hole": 363, "electron": 246}, "frohlich_mass_m_e": {"hole": 3.1, "electron": 1.4}, "mean_electronic_permittivity": 4.6, "mean_static_permittivity": 35.8, "mean_polar_phonon_meV": 83, "mean_phonon_meV": 47, "rms_displacement_along_one_axis_pm": {"Li": {"0 K": 8.8, "300 K": 11.7}, "O": {"0 K": 5.4, "300 K": 7.5}, "Ta": {"0 K": 2.7, "300 K": 5.4}}, "volume_change_in_a_learned_potential_percent": {"0 K": 1.17, "300 K": 1.73}, "axes_change_at_300_K_in_a_learned_potential_percent": {"a": 0.98, "c": -0.23}}, "measured": ["Measured: band gap 4.8 eV (powder, UV-vis diffuse reflectance).", "Measured: band gap 4.7 eV.", "Measured: electronic permittivity 4.5 (single crystal, in the basal plane, 300 K, infrared reflectivity fit).", "Measured: electronic permittivity 4.53 (single crystal, along c, 300 K, infrared reflectivity fit).", "Measured: electronic permittivity 4.497 (single crystal, in the basal plane, 300 K, polarized infrared reflectivity).", "Measured: static permittivity 45 (single crystal).", "Measured: static permittivity 41.", "Measured: static permittivity 46 (298 K)."], "ground_state": {"method": "r²SCAN", "program": "our DFT code", "energy_above_hull_meV_per_atom": 0, "band_gap_eV": 4.36, "band_gap_with_spin_orbit_eV": 4.23, "magnetic_order": "none"}, "notes_on_the_results": {"notes": ["Relaxed again for the vibrations, in the same cell, the atoms move by up to 0.01 Å.", "A second learned potential, PET-MAD, gives its own expansion, likewise of a structure that it relaxed, which moves the gap by −33 meV at 0 K and −50 meV at 300 K, with a slope of −0.109 meV/K.", "Halving that mesh moves the shifts at 0 and 300 K by 11 and 8 meV, and the slope by 0.00 meV/K.", "In VASP's runs for the vibrations, the gap between the wave vectors of the ground state's edges is 4.28 eV before any shift.", "The remaining notes are on the crystal's structure and ground state.", "Learned potentials relaxed some other structures of this formula and put them higher, and DFT didn't calculate them, so one may still be lower."]}, "run_times": {"this_property": ["Our DFT code, r²SCAN single point, 8 runs (10 atoms): from 2 s (108 k-points) to 5 s (432 k-points) on 4 vCPUs (AMD EPYC), summing to 37 s.", "Our DFT code, r²SCAN DFPT permittivity and Born charges with their ground state (10 atoms, 108 k-points, 144-point k-mesh for the field's response in a reduced basis): 64 s on 4 vCPUs (AMD EPYC).", "The learned potential PET-OMAD, relaxation, and quasi-harmonic phonons in supercells (10-atom unit cell): 83 s on 4 vCPUs (AMD EPYC).", "Our DFT code, r²SCAN single point with band energies, 14 runs (10 atoms, 108 k-points): from 2 s (bands at 1 k-point) to 6 s (bands at 34 k-points) on 4 vCPUs (AMD EPYC), summing to 64 s.", "The learned potential PET-MAD, relaxation, and quasi-harmonic phonons in supercells (10-atom unit cell): 2.1 min on 4 vCPUs (AMD EPYC)."]}}